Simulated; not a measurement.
{"formula": "MgO", "space_group": "Fm-3m", "property": "the elastic constants, and the bulk, shear and Young's moduli", "method": {"name": "small strains, starting from the crystal as relaxed in revPBE+D3", "program": "our DFT code", "run_in": "revPBE+D3", "as_run": ["Our DFT code strained the relaxed crystal, in revPBE+D3."], "in_general": "The cell is strained slightly along each independent direction, its atoms are relaxed, and the elastic constants are read from the stresses, in the ground state's own method and magnetic order. The moduli are Hill's means for a dense polycrystal at 0 K. They say how a perfect crystal gives at first, and nothing of when it yields or breaks. Our DFT code, VASP or ABINIT gives the forces and stresses, and our own scripts fit the constants to them. Outside our DFT code they also relax the atoms, and they correct VASP's stress for its cutoff."}, "notes": ["Our DFT code strained the relaxed crystal, in revPBE+D3."], "structure": {"cell": {"a": 4.197}, "sites": [["Mg", "4a", 0, 0, 0], ["O", "4b", 0.5, 0.5, 0.5]], "relaxed_in": "revPBE+D3", "starting_structure": "a measured one from the Crystallography Open Database"}, "values": {"bulk_modulus_in_GPa": 160, "shear_modulus_in_GPa": 134, "Young's_modulus_in_GPa": 314}, "notes_on_the_results": {"notes": ["Elastic constants in GPa (atoms relaxed under strains of about 1%): C₁₁ = 316, C₁₂ = 81.6, C₄₄ = 146.", "A polycrystal, by Hill's mean: bulk modulus 160 GPa, shear modulus 134 GPa, Young's modulus 314 GPa, Poisson's ratio 0.17."]}, "run_times": {"this_calculation": ["Our DFT code, revPBE+D3 relaxation in a fixed cell for the elastic constants, 2 runs (2 atoms, 10×10×10 k-mesh, 1 step): 1 s each on 4 vCPUs (Intel Xeon)."]}}